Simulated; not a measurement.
{"formula": "NiPdCuSn", "space_group": "F-43m", "property": "optical response and colour of a metal", "method": {"name": "r²SCAN", "program": "dft", "known_error": "In our tests on 21 metals, its reflectance near 633 nm missed the measured one by 4 percentage points in the median, but by 19 to 28 in copper, TiN and AuAl₂, and in an earlier test by 38 in VN."}, "notes": ["The spectrum is that of independent particles, without local fields or spin–orbit coupling. The free electrons' damping isn't calculated, but taken as 0.1 eV. The transitions between bands are smeared by 0.1 eV, and their lifetimes, which would smooth peaks and dips, are left out.", "A reflectance is a flat surface's at normal incidence, and the colour is that of its mirror reflection in daylight. They and ε are means over polarisations. The film is free-standing and has that mean ε, and the sunlight is AM1.5G. The sphere is far smaller than the wavelength, and a value for a range is a mean over photon energy. The dip is the lowest clear local minimum from 390 to 750 nm, and its place is only rough.", "r²SCAN puts the filled d bands of Cu too high, so any transitions from them begin too low, in a true metal by some tenths of an eV.", "The lowest plasmon is taken as the first energy at which ε₁ rises through zero with an ε₂ under 2, or under 5 if that zero is sharp. The strongest peak of energy loss can lie far higher. Over 8 eV ε₁ often grazes zero, so the plasmon can be many eV wide, and another zero could have counted. Its energy hasn't been tested against measurement."], "values": {"unscreened_plasma_energy_of_free_electrons_eV": 7.16, "lowest_plasmon_eV": 13.29, "interband_onset_eV": null, "reflectance_percent": {"450 nm": 39, "550 nm": 51, "633 nm": 51, "650 nm": 52}, "permittivity_at_633_nm": {"ε1": -3.3, "ε2": 11}, "dip_in_reflectance": {"wavelength_nm": 420, "reflectance_percent": 33}, "interband_ε2": {"0.5 eV": 8.3, "0.75 eV": 3.0, "1 eV": 3.2, "1.25 eV": 8.1, "1.5 eV": 10, "2 eV": 10, "3 eV": 7.1, "5 eV": 8.9}, "plasmonic_quality_−ε1/ε2_at_633_nm": 0.31, "colour_CIELAB": {"L*": 76, "a*": -4, "b*": 12, "C*": 12}, "sunlight_absorbed_by_an_opaque_piece_percent": 36, "daylight_through_a_10_nm_film_percent": 39, "absorption_of_a_small_sphere_in_water_um2_per_um3": {"400 to 700 nm": 27, "700 to 1350 nm": 7.1}, "mean_interband_ε2_from_800_to_2500_nm": 5.9}, "structure": {"cell": {"a": 6.111}, "sites": [["Ni", "4a", 0, 0, 0], ["Pd", "4b", 0.5, 0.5, 0.5], ["Cu", "4c", 0.25, 0.25, 0.25], ["Sn", "4d", 0.75, 0.75, 0.75]], "relaxed_in": "r²SCAN", "starting_structure": "a calculated one from the Alexandria database"}, "ground_state": {"method": "r²SCAN", "program": "dft", "energy_above_hull_meV_per_atom": 69, "magnetic_order": "none"}, "notes_on_the_results": {"notes": ["The mean ε₁ first rises through zero at 2.84 eV, but with an ε₂ of 6.9 that is too damped to count as a plasmon. The lowest zero that is sharp, or has little loss, is the plasmon at 13.29 eV.", "Up to 8 eV, the mean ε₂ of the transitions between bands has local peaks of 11 at 2.1 eV, 9.4 at 3.4 eV and 11 at 5.1 eV. It is already over 1 at 0.3 eV, the lowest energy that is looked at, so no onset is given. A clear window, in which it stays under 1 just above the plasmon, is looked for only where the plasmon lies under 5 eV.", "Between 0.5 and 5 eV, a small sphere of it in water absorbs with its most prominent peak at 4.44 eV, where its cross-section for each volume is 49 μm² per μm³ and ε is 1.1 + 6.4i. The sphere's plasmon needs ε₁ near −3.5 and a small ε₂."]}, "run_times": {"this_property": ["r²SCAN single point with independent-particle optics (4 atoms, 1,024 k-points, 65 bands, k·p interpolation between the k-points): 49 s on 4 vCPUs (Intel Xeon)."]}}